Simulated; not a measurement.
{"material": "ZrB₁₂ on α-Ga₂O₃(0001)", "family": "contacts to zinc oxide and gallium oxide", "design": {"semiconductor": "alpha-Ga2O3", "face": "(0001)", "contact": "ZrB12"}, "name": "ZrB₁₂ on α-Ga₂O₃(0001)", "semiconductor": "alpha-Ga2O3", "semiconductor_face": "(0001)", "contact": "ZrB12", "contact_structure": "relaxed from COD 8100741", "contact_space_group": "Fm-3m", "spin": "none, so any magnetic order is left out", "terminating_element": null, "segregated_element": null, "method": "Periodic cells of alternating semiconductor and contact, each with two interfaces and its own orientation of the contact, which takes the strain. The learned potential PET-MAD chose each cell's endings and arrangement. Our DFT code then relaxed all but the semiconductor's middle in r²SCAN (PAW, 480 eV). A barrier joins r²SCAN's Fermi level to the bulk's HSE06 band edges through the electrostatic potential in that middle, with spin–orbit coupling in the valence edge. It and the interface energy are means of the cell's two interfaces. The interface energy is against the bulk semiconductor and the strained contact, whose strain energy is the learned potential's, at the chemical potentials given, which are in the middle of any range that is left free, and against the pure element for any added atoms. That with no reservoir has each cell at the potentials that favour it least, of those that the two crystals allow. A relaxation has settled once its forces are under 0.12 eV/Å and the next step promises under 0.03 eV, or once they are under 0.35 eV/Å and two steps have gained under 0.03 eV.", "check_against_measurements": {"summary": "This method failed its comparison with measurements on such contacts. Against published electron barriers of 28 contacts on ZnO and β-Ga₂O₃, it was 0.57 eV off (root mean square), and 0.28 eV too low on average. The difference between two contacts was 0.75 eV off, which is worse than the 0.25 eV of predicting none, as it makes barriers vary with the metal far more than measured ones do. Compounds and interface energies are unchecked. That comparison came before the search was made to favour stoichiometric faces, and a rerun of most of its cases was still worse than predicting none. The calculated gaps of ZnO and β-Ga₂O₃ are only 2.50 and 4.19 eV, against a measured 3.35 (as quoted in Allen's thesis, University of Canterbury, 2008) and 4.88 (as quoted by Mock et al., Physical Review B 96, 245205, 2017), so hole barriers are probably too low. So these values are this method's, and aren't known to be a real contact's.", "properties": {}}, "notes": ["every interface is clean and at 0 K; the search lets the outer 3 to 4 Å of each crystal mix, which for a reactive metal can take up most or all of the contact, as that may be only 11 Å thick", "the search is short and can miss the lowest arrangement, and the barriers have no image lowering or band bending", "the k-mesh is shifted to leave out the zone's centre, so states at a band's very edge aren't sampled; a negative barrier means that the Fermi level lies in the band, and its size is rough", "VASP supplied the band edges' small steps from the k-mesh to the true extrema, and the spin–orbit shift", "in choosing the cells, any more or less O than a stoichiometric face has was priced at whichever end of the semiconductor's range of chemical potentials favours it least"], "caution": "Some of these results are doubtful; see the notes after them.", "electron_barrier_eV": 1.17, "hole_barrier_eV": 3.46, "hse06_band_gap_eV": 4.62, "interface_energy_J_per_m2": -1.2, "interface_energy_with_no_reservoir_J_per_m2": 0.87, "values_are": "means over the cells", "cells_without_a_result": 0, "barrier_standard_error_eV": 0.87, "barrier_standard_error_is": "from the difference between a cell's two interfaces", "chemical_potentials_against_the_elements_eV": {"Ga": -2.59, "O": -1.72, "Zr": -1.48, "B": -0.12}, "cells": [{"contact_face": "(111)", "contact_strains_percent": [-4.6, -4.6], "area_angstrom2": 43.0, "formula": "B78Ga36O60Zr6", "electron_barrier_eV": 1.21, "hole_barrier_eV": 3.41, "interface_energy_J_per_m2": -1.24, "rough_electron_barriers_at_the_semiconductors_upper_and_lower_faces_from_the_field_in_its_middle_eV": [2.35, 0.08], "k_mesh": [6, 4, 1], "largest_force_eV_per_angstrom": 0.086, "relaxation_settled": true, "thickest_mixed_layer_angstrom": 0.0, "contact_atoms": 84, "contact_atoms_over_3.6_angstrom_from_the_semiconductors": 52, "structure_from_the_learned_potential": {"lattice_angstrom": [[4.984, 0.0, 0.0], [0.0, 8.633, 0.0], [2.48, -1.442, 35.582]], "species": ["B", "B", "B", "B", "B", "B", "B", "B", "B", "B", "B", "B", "B", "B", "B", "B", "B", "B", "Zr", "Zr", "B", "B", "B", "B", "B", "B", "O", "O", "O", "O", "O", "O", "Ga", "Ga", "Ga", "Ga", "O", "O", "O", "O", "O", "O", "Ga", "Ga", "Ga", "Ga", "O", "O", "O", "O", "O", "O", "Ga", "Ga", "Ga", "Ga", "O", "O", "O", "O", "O", "O", "Ga", "Ga", "Ga", "Ga", "O", "O", "O", "O", "O", "O", "Ga", "Ga", "Ga", "Ga", "O", "O", "O", "O", "O", "O", "Ga", "Ga", "Ga", "Ga", "O", "O", "O", "O", "O", "O", "Ga", "Ga", "Ga", "Ga", "O", "O", "O", "O", "O", "O", "Ga", "Ga", "Ga", "Ga", "O", "O", "O", "O", "O", "O", "Ga", "Ga", "Ga", "Ga", "O", "O", "O", "O", "O", "O", "B", "B", "B", "B", "B", "B", "B", "B", "B", "B", "B", "B", "B", "B", "B", "B", "B", "B", "B", "B", "B", "B", "B", "B", "Zr", "Zr", "B", "B", "B", "B", "B", "B", "B", "B", "B", "B", "B", "B", "B", "B", "B", "B", "B", "B", "B", "B", "B", "B", "B", "B", "Zr", "Zr", "B", "B", "B", "B", "B", "B"], "cartesian_positions_angstrom": [[1.642, 5.792, -13.218], [4.134, 1.476, -13.217], [1.712, 8.634, -13.21], [4.205, 4.317, -13.211], [1.645, 2.836, -13.21], [4.137, 7.153, -13.209], [0.842, 7.194, -13.171], [3.326, 8.626, -13.169], [3.334, 2.877, -13.171], [0.83, 1.442, -13.163], [0.834, 4.309, -13.169], [3.322, 5.759, -13.162], [4.177, 0.581, -11.719], [1.686, 4.899, -11.719], [0.921, 0.418, -11.71], [2.408, 3.316, -11.714], [4.901, 7.632, -11.714], [3.414, 4.733, -11.71], [0.007, 2.876, -11.286], [2.499, 7.195, -11.286], [3.466, 1.162, -10.307], [1.78, 0.732, -10.3], [4.74, 6.728, -10.303], [2.247, 2.412, -10.303], [0.975, 5.479, -10.307], [4.273, 5.047, -10.299], [4.036, 1.314, -9.032], [4.326, 7.15, -9.033], [1.834, 2.834, -9.033], [1.544, 5.631, -9.032], [1.618, 0.174, -9.022], [4.111, 4.49, -9.022], [4.986, 8.633, -8.048], [2.494, 4.317, -8.048], [2.494, 1.438, -7.622], [0.002, 5.755, -7.622], [0.762, 7.307, -6.753], [3.254, 2.99, -6.753], [0.77, 1.321, -6.751], [3.459, 0.005, -6.752], [0.966, 4.321, -6.752], [3.263, 5.638, -6.75], [0.001, 2.877, -5.914], [2.493, 7.194, -5.914], [4.985, 0.0, -5.27], [2.492, 4.317, -5.27], [1.741, 8.504, -4.503], [4.225, 1.572, -4.502], [1.512, 2.874, -4.502], [4.233, 4.188, -4.503], [1.733, 5.889, -4.502], [4.004, 7.19, -4.503], [2.492, 1.439, -3.657], [0.0, 5.755, -3.657], [0.0, 2.878, -3.064], [2.492, 7.194, -3.064], [0.757, 4.445, -2.24], [3.249, 2.75, -2.24], [0.979, 1.439, -2.24], [3.249, 0.128, -2.24], [0.757, 7.066, -2.24], [3.471, 5.755, -2.24], [2.492, 4.316, -1.417], [0.0, 0.0, -1.417], [2.492, 1.439, -0.823], [0.0, 5.755, -0.823], [4.228, 1.311, 0.0], [1.736, 3.006, 0.0], [4.005, 4.316, 0.0], [1.736, 5.627, 0.0], [4.228, 7.322, 0.0], [1.513, 8.633, 0.0], [0.0, 2.878, 0.823], [2.492, 7.194, 0.823], [2.492, 4.316, 1.417], [4.984, 8.633, 1.417], [3.249, 5.884, 2.24], [0.757, 4.188, 2.24], [3.471, 2.878, 2.24], [0.757, 1.567, 2.24], [3.249, 8.505, 2.24], [0.979, 7.194, 2.24], [0.0, 5.755, 3.064], [2.492, 1.439, 3.064], [0.0, 2.878, 3.657], [2.492, 7.194, 3.657], [1.734, 2.747, 4.485], [4.229, 4.445, 4.484], [1.512, 5.758, 4.483], [4.227, 7.064, 4.484], [1.737, 0.129, 4.484], [4.005, 1.441, 4.484], [2.491, 4.317, 5.307], [4.984, 8.633, 5.308], [-0.001, 5.756, 5.904], [2.492, 1.439, 5.904], [3.477, 8.633, 6.722], [0.755, 7.328, 6.722], [3.247, 3.013, 6.721], [0.984, 4.316, 6.722], [0.752, 1.307, 6.722], [3.245, 5.622, 6.724], [-0.001, 2.879, 7.504], [2.492, 7.195, 7.504], [4.984, 0.001, 8.174], [2.491, 4.317, 8.174], [4.242, 4.222, 8.966], [1.533, 2.849, 8.966], [4.192, 1.565, 8.968], [1.699, 5.882, 8.966], [1.75, 8.537, 8.966], [4.027, 7.165, 8.966], [2.491, 1.44, 9.935], [4.984, 5.756, 9.936], [-0.001, 2.879, 10.241], [2.492, 7.195, 10.241], [3.198, 0.038, 11.187], [0.704, 4.355, 11.188], [3.353, 2.753, 11.19], [0.862, 7.069, 11.19], [0.926, 1.533, 11.19], [3.418, 5.849, 11.19], [3.019, 5.203, 12.34], [0.498, 7.732, 12.342], [2.988, 3.416, 12.342], [0.528, 0.886, 12.34], [3.952, 0.019, 12.34], [1.458, 4.336, 12.342], [4.14, 1.402, 13.594], [1.648, 5.72, 13.598], [4.195, 7.208, 13.599], [1.701, 2.891, 13.601], [4.121, 4.351, 13.601], [1.631, 0.035, 13.599], [3.351, 2.838, 13.904], [3.344, 5.807, 13.904], [0.86, 7.158, 13.906], [0.776, 4.316, 13.902], [3.27, -0.001, 13.902], [0.85, 1.489, 13.906], [4.216, 0.638, 15.194], [4.818, 7.653, 15.197], [1.718, 4.949, 15.198], [2.329, 3.336, 15.198], [0.932, 0.35, 15.198], [3.42, 4.672, 15.2], [4.983, 2.888, 16.086], [2.491, 7.196, 16.087], [3.406, 1.06, 16.619], [0.91, 5.374, 16.621], [2.361, 2.425, 16.623], [4.854, 6.743, 16.623], [1.703, 0.835, 16.624], [4.191, 5.156, 16.625], [1.635, 2.928, 18.106], [4.125, 7.244, 18.104], [3.307, 8.635, 18.038], [0.817, 4.319, 18.042], [0.832, 1.45, 18.039], [3.323, 5.765, 18.043], [4.203, 1.435, 18.104], [1.709, 5.753, 18.104], [3.324, 2.871, 18.044], [0.83, 7.189, 18.047], [1.626, 8.592, 18.11], [4.119, 4.275, 18.108], [1.636, 1.936, 19.531], [4.128, 6.255, 19.532], [2.488, 0.448, 19.533], [4.977, 4.765, 19.534], [3.351, 1.928, 19.534], [0.858, 6.244, 19.535], [2.492, 4.317, 20.277], [4.985, -0.001, 20.28], [0.856, 2.384, 20.928], [3.348, 6.701, 20.928], [4.98, 3.866, 20.929], [2.488, 8.182, 20.929], [4.126, 2.377, 20.932], [1.634, 6.693, 20.932]]}, "structure_relaxed_in_r2scan": {"lattice_angstrom": [[4.984, 0.0, 0.0], [0.0, 8.633, 0.0], [2.493, -1.444, 35.573]], "species": ["B", "B", "B", "B", "B", "B", "B", "B", "B", "B", "B", "B", "B", "B", "B", "B", "B", "B", "Zr", "Zr", "B", "B", "B", "B", "B", "B", "O", "O", "O", "O", "O", "O", "Ga", "Ga", "Ga", "Ga", "O", "O", "O", "O", "O", "O", "Ga", "Ga", "Ga", "Ga", "O", "O", "O", "O", "O", "O", "Ga", "Ga", "Ga", "Ga", "O", "O", "O", "O", "O", "O", "Ga", "Ga", "Ga", "Ga", "O", "O", "O", "O", "O", "O", "Ga", "Ga", "Ga", "Ga", "O", "O", "O", "O", "O", "O", "Ga", "Ga", "Ga", "Ga", "O", "O", "O", "O", "O", "O", "Ga", "Ga", "Ga", "Ga", "O", "O", "O", "O", "O", "O", "Ga", "Ga", "Ga", "Ga", "O", "O", "O", "O", "O", "O", "Ga", "Ga", "Ga", "Ga", "O", "O", "O", "O", "O", "O", "B", "B", "B", "B", "B", "B", "B", "B", "B", "B", "B", "B", "B", "B", "B", "B", "B", "B", "B", "B", "B", "B", "B", "B", "Zr", "Zr", "B", "B", "B", "B", "B", "B", "B", "B", "B", "B", "B", "B", "B", "B", "B", "B", "B", "B", "B", "B", "B", "B", "B", "B", "Zr", "Zr", "B", "B", "B", "B", "B", "B"], "cartesian_positions_angstrom": [[1.64, 5.801, -13.164], [4.132, 1.484, -13.164], [1.712, 8.636, -13.17], [4.205, 4.32, -13.17], [1.641, 2.84, -13.174], [4.133, 7.156, -13.173], [0.844, 7.199, -13.128], [3.321, 8.629, -13.13], [3.336, 2.883, -13.127], [0.829, 1.451, -13.131], [0.829, 4.312, -13.129], [3.32, 5.767, -13.13], [4.165, 0.571, -11.672], [1.674, 4.889, -11.672], [0.905, 0.429, -11.678], [2.408, 3.326, -11.679], [4.901, 7.642, -11.679], [3.398, 4.745, -11.677], [0.005, 2.879, -11.225], [2.498, 7.198, -11.225], [3.465, 1.168, -10.289], [1.77, 0.735, -10.292], [4.739, 6.733, -10.293], [2.246, 2.417, -10.293], [0.974, 5.486, -10.288], [4.263, 5.051, -10.291], [4.022, 1.308, -8.999], [4.33, 7.15, -9.008], [1.838, 2.834, -9.007], [1.531, 5.625, -8.998], [1.611, 0.179, -9.004], [4.104, 4.496, -9.003], [4.983, 8.633, -8.037], [2.492, 4.316, -8.037], [2.491, 1.439, -7.628], [-0.0, 5.755, -7.628], [0.756, 7.306, -6.733], [3.248, 2.99, -6.733], [0.769, 1.322, -6.734], [3.455, 0.007, -6.733], [0.964, 4.323, -6.733], [3.262, 5.638, -6.734], [-0.001, 2.878, -5.912], [2.491, 7.195, -5.912], [4.984, 0.0, -5.271], [2.491, 4.317, -5.271], [1.738, 8.504, -4.492], [4.226, 1.571, -4.493], [1.511, 2.875, -4.493], [4.23, 4.188, -4.491], [1.734, 5.888, -4.493], [4.003, 7.191, -4.493], [2.492, 1.439, -3.657], [0.0, 5.755, -3.657], [0.0, 2.878, -3.064], [2.492, 7.194, -3.064], [0.757, 4.445, -2.24], [3.249, 2.75, -2.24], [0.979, 1.439, -2.24], [3.249, 0.128, -2.24], [0.757, 7.066, -2.24], [3.471, 5.755, -2.24], [2.492, 4.316, -1.417], [0.0, 0.0, -1.417], [2.492, 1.439, -0.823], [0.0, 5.755, -0.823], [4.228, 1.311, 0.0], [1.736, 3.006, 0.0], [4.005, 4.316, 0.0], [1.736, 5.627, 0.0], [4.228, 7.322, 0.0], [1.513, 8.633, 0.0], [0.0, 2.878, 0.823], [2.492, 7.194, 0.823], [2.492, 4.316, 1.417], [4.984, 8.633, 1.417], [3.249, 5.884, 2.24], [0.757, 4.188, 2.24], [3.471, 2.878, 2.24], [0.757, 1.567, 2.24], [3.249, 8.505, 2.24], [0.979, 7.194, 2.24], [0.0, 5.755, 3.064], [2.492, 1.439, 3.064], [0.0, 2.878, 3.657], [2.492, 7.194, 3.657], [1.735, 2.747, 4.469], [4.227, 4.445, 4.467], [1.512, 5.756, 4.469], [4.228, 7.065, 4.469], [1.738, 0.129, 4.468], [4.005, 1.439, 4.468], [2.491, 4.316, 5.306], [4.986, 8.633, 5.306], [-0.001, 5.755, 5.904], [2.494, 1.439, 5.905], [3.478, 8.626, 6.698], [0.756, 7.328, 6.701], [3.252, 3.014, 6.7], [0.985, 4.313, 6.702], [0.75, 1.309, 6.699], [3.241, 5.625, 6.7], [0.001, 2.878, 7.498], [2.492, 7.195, 7.497], [4.985, 0.002, 8.17], [2.494, 4.317, 8.171], [4.249, 4.225, 8.941], [1.535, 2.846, 8.944], [4.188, 1.566, 8.943], [1.695, 5.882, 8.941], [1.755, 8.541, 8.943], [4.028, 7.162, 8.941], [2.493, 1.44, 9.937], [4.985, 5.756, 9.937], [0.001, 2.879, 10.225], [2.493, 7.195, 10.224], [3.218, 0.032, 11.159], [0.725, 4.349, 11.159], [3.348, 2.774, 11.157], [0.856, 7.091, 11.156], [0.909, 1.512, 11.154], [3.401, 5.828, 11.154], [3.014, 5.214, 12.339], [0.515, 7.736, 12.338], [3.007, 3.42, 12.339], [0.521, 0.898, 12.339], [3.95, 0.004, 12.341], [1.458, 4.32, 12.341], [4.168, 1.36, 13.608], [1.676, 5.676, 13.609], [4.219, 7.249, 13.606], [1.727, 2.932, 13.606], [4.077, 4.347, 13.612], [1.585, 0.031, 13.613], [3.374, 2.768, 13.841], [3.4, 5.856, 13.837], [0.881, 7.085, 13.841], [0.712, 4.334, 13.843], [3.205, 0.017, 13.843], [0.908, 1.539, 13.838], [4.079, 0.41, 15.222], [5.088, 7.654, 15.217], [1.586, 4.726, 15.222], [2.597, 3.338, 15.217], [0.803, 0.589, 15.22], [3.294, 4.906, 15.22], [4.983, 2.874, 16.029], [2.491, 7.192, 16.029], [3.332, 0.91, 16.646], [0.839, 5.226, 16.645], [2.536, 2.44, 16.643], [5.028, 6.756, 16.643], [1.608, 0.984, 16.645], [4.1, 5.3, 16.645], [1.654, 2.894, 18.096], [4.146, 7.211, 18.096], [3.339, 8.598, 18.107], [0.848, 4.282, 18.108], [0.789, 1.442, 18.107], [3.281, 5.759, 18.107], [4.17, 1.436, 18.101], [1.678, 5.753, 18.1], [3.344, 2.912, 18.108], [0.852, 7.228, 18.108], [1.65, 8.622, 18.102], [4.142, 4.305, 18.102], [1.629, 1.932, 19.557], [4.121, 6.249, 19.556], [2.498, 0.446, 19.558], [4.99, 4.762, 19.558], [3.35, 1.94, 19.557], [0.858, 6.255, 19.557], [2.491, 4.322, 20.276], [4.984, 0.006, 20.276], [0.868, 2.385, 20.965], [3.36, 6.702, 20.964], [4.974, 3.867, 20.967], [2.481, 8.184, 20.967], [4.13, 2.369, 20.964], [1.638, 6.685, 20.963]]}}, {"contact_face": "(111)", "contact_strains_percent": [-4.6, -4.6], "area_angstrom2": 43.0, "formula": "B78Ga36O60Zr6", "electron_barrier_eV": 1.12, "hole_barrier_eV": 3.5, "interface_energy_J_per_m2": -1.16, "rough_electron_barriers_at_the_semiconductors_upper_and_lower_faces_from_the_field_in_its_middle_eV": [2.44, -0.19], "k_mesh": [6, 4, 1], "largest_force_eV_per_angstrom": 0.074, "relaxation_settled": true, "thickest_mixed_layer_angstrom": 0.0, "contact_atoms": 84, "contact_atoms_over_3.6_angstrom_from_the_semiconductors": 52, "structure_from_the_learned_potential": {"lattice_angstrom": [[4.984, 0.0, 0.0], [0.0, 8.633, 0.0], [2.484, 1.427, 35.448]], "species": ["B", "B", "B", "B", "B", "B", "B", "B", "B", "B", "B", "B", "B", "B", "B", "B", "B", "B", "Zr", "Zr", "B", "B", "B", "B", "B", "B", "O", "O", "O", "O", "O", "O", "Ga", "Ga", "Ga", "Ga", "O", "O", "O", "O", "O", "O", "Ga", "Ga", "Ga", "Ga", "O", "O", "O", "O", "O", "O", "Ga", "Ga", "Ga", "Ga", "O", "O", "O", "O", "O", "O", "Ga", "Ga", "Ga", "Ga", "O", "O", "O", "O", "O", "O", "Ga", "Ga", "Ga", "Ga", "O", "O", "O", "O", "O", "O", "Ga", "Ga", "Ga", "Ga", "O", "O", "O", "O", "O", "O", "Ga", "Ga", "Ga", "Ga", "O", "O", "O", "O", "O", "O", "Ga", "Ga", "Ga", "Ga", "O", "O", "O", "O", "O", "O", "Ga", "Ga", "Ga", "Ga", "O", "O", "O", "O", "O", "O", "B", "B", "B", "B", "B", "B", "B", "B", "B", "B", "B", "B", "B", "B", "B", "B", "B", "B", "B", "B", "B", "B", "B", "B", "Zr", "Zr", "B", "B", "B", "B", "B", "B", "B", "B", "B", "B", "B", "B", "B", "B", "B", "B", "B", "B", "B", "B", "B", "B", "B", "B", "Zr", "Zr", "B", "B", "B", "B", "B", "B"], "cartesian_positions_angstrom": [[4.131, 7.163, -13.094], [1.639, 2.846, -13.094], [4.202, 4.325, -13.094], [1.71, 8.642, -13.094], [4.132, 1.49, -13.093], [1.64, 5.807, -13.093], [3.328, 5.76, -13.042], [0.836, 1.443, -13.041], [0.834, 4.331, -13.041], [3.326, 0.015, -13.041], [3.32, 2.886, -13.04], [0.827, 7.202, -13.039], [1.669, 3.726, -11.58], [4.162, 8.042, -11.58], [3.427, 3.914, -11.579], [0.935, 8.23, -11.579], [4.879, 1.024, -11.577], [2.387, 5.341, -11.577], [2.494, 1.451, -11.185], [0.002, 5.768, -11.185], [3.486, 7.365, -10.146], [0.994, 3.048, -10.146], [4.629, 1.943, -10.141], [4.347, 3.664, -10.142], [2.137, 6.26, -10.141], [1.855, 7.981, -10.142], [4.049, 1.338, -9.008], [1.557, 5.654, -9.009], [4.118, 4.466, -9.007], [1.626, 0.149, -9.007], [1.811, 2.837, -9.017], [4.304, 7.153, -9.018], [4.984, -0.0, -8.017], [2.492, 4.316, -8.018], [2.493, 1.439, -7.649], [0.001, 5.755, -7.649], [0.753, 7.294, -6.758], [3.451, 0.018, -6.756], [3.277, 5.637, -6.756], [3.245, 2.978, -6.758], [0.785, 1.321, -6.756], [0.959, 4.335, -6.757], [0.001, 2.878, -5.919], [2.493, 7.194, -5.919], [4.985, -0.0, -5.253], [2.492, 4.316, -5.253], [1.744, 8.503, -4.51], [4.225, 1.574, -4.51], [1.51, 2.872, -4.509], [4.235, 4.186, -4.51], [1.733, 5.89, -4.51], [4.002, 7.189, -4.51], [2.492, 1.439, -3.657], [0.0, 5.755, -3.657], [0.0, 2.878, -3.064], [2.492, 7.194, -3.064], [0.757, 4.445, -2.24], [3.249, 2.75, -2.24], [0.979, 1.439, -2.24], [3.249, 0.128, -2.24], [0.757, 7.066, -2.24], [3.471, 5.755, -2.24], [2.492, 4.316, -1.417], [0.0, 0.0, -1.417], [2.492, 1.439, -0.823], [0.0, 5.755, -0.823], [4.228, 1.311, 0.0], [1.736, 3.006, 0.0], [4.005, 4.316, 0.0], [1.736, 5.627, 0.0], [4.228, 7.322, 0.0], [1.513, 8.633, 0.0], [0.0, 2.878, 0.823], [2.492, 7.194, 0.823], [2.492, 4.316, 1.417], [4.984, 8.633, 1.417], [3.249, 5.884, 2.24], [0.757, 4.188, 2.24], [3.471, 2.878, 2.24], [0.757, 1.567, 2.24], [3.249, 8.505, 2.24], [0.979, 7.194, 2.24], [0.0, 5.755, 3.064], [2.492, 1.439, 3.064], [0.0, 2.878, 3.657], [2.492, 7.194, 3.657], [1.735, 2.748, 4.482], [4.228, 4.446, 4.482], [1.513, 5.757, 4.482], [4.227, 7.064, 4.483], [1.737, 0.129, 4.483], [4.004, 1.44, 4.482], [2.491, 4.317, 5.308], [4.984, 8.634, 5.307], [-0.001, 5.756, 5.903], [2.491, 1.44, 5.903], [0.984, 4.316, 6.722], [0.755, 7.328, 6.72], [0.753, 1.306, 6.723], [3.476, 8.633, 6.721], [3.247, 3.012, 6.72], [3.245, 5.623, 6.722], [2.492, 7.195, 7.508], [4.984, 2.878, 7.508], [4.983, 0.0, 8.171], [2.491, 4.317, 8.171], [1.749, 8.53, 8.964], [4.197, 1.567, 8.965], [1.705, 5.884, 8.965], [1.529, 2.852, 8.964], [4.241, 4.214, 8.964], [4.02, 7.17, 8.965], [4.983, 5.755, 9.912], [2.491, 1.439, 9.912], [4.983, 2.878, 10.257], [2.491, 7.194, 10.258], [3.44, 5.832, 11.18], [0.947, 1.516, 11.18], [3.197, 0.064, 11.18], [0.704, 4.38, 11.181], [3.329, 2.739, 11.183], [0.836, 7.055, 11.182], [3.046, 5.186, 12.332], [0.554, 0.869, 12.332], [3.953, 0.052, 12.333], [1.46, 4.368, 12.334], [0.468, 7.717, 12.335], [2.96, 3.4, 12.335], [4.198, 1.435, 13.587], [1.705, 5.751, 13.588], [4.122, 4.286, 13.598], [1.631, 8.603, 13.597], [4.137, 7.243, 13.589], [1.645, 2.926, 13.59], [0.847, 7.147, 13.894], [3.34, 2.83, 13.893], [3.355, 5.803, 13.889], [0.864, 1.486, 13.89], [0.776, 4.33, 13.893], [3.268, 0.014, 13.893], [4.827, 0.984, 15.185], [2.336, 5.3, 15.185], [3.416, 3.954, 15.193], [0.926, 8.272, 15.192], [4.208, 8.007, 15.187], [1.714, 3.692, 15.188], [2.49, 1.445, 16.061], [4.983, 5.759, 16.06], [0.909, 3.264, 16.609], [3.402, 7.58, 16.608], [4.861, 1.891, 16.61], [2.368, 6.208, 16.61], [4.188, 3.474, 16.615], [1.698, 7.792, 16.614], [0.814, 4.317, 18.027], [3.305, 0.001, 18.026], [4.125, 1.391, 18.091], [1.633, 5.707, 18.091], [4.116, 4.358, 18.096], [1.624, 0.041, 18.097], [0.829, 1.444, 18.032], [3.322, 5.761, 18.031], [1.705, 2.882, 18.093], [4.198, 7.198, 18.093], [3.319, 2.869, 18.036], [0.827, 7.185, 18.034], [4.125, 2.376, 19.52], [1.633, 6.693, 19.52], [4.977, 3.865, 19.522], [2.486, 8.182, 19.521], [0.854, 2.383, 19.522], [3.347, 6.7, 19.522], [4.982, -0.001, 20.262], [2.49, 4.315, 20.261], [3.345, 1.93, 20.917], [0.853, 6.246, 20.916], [2.487, 0.446, 20.919], [4.979, 4.762, 20.919], [1.631, 1.932, 20.918], [4.123, 6.248, 20.918]]}, "structure_relaxed_in_r2scan": {"lattice_angstrom": [[4.984, 0.0, 0.0], [0.0, 8.633, 0.0], [2.491, 1.446, 35.435]], "species": ["B", "B", "B", "B", "B", "B", "B", "B", "B", "B", "B", "B", "B", "B", "B", "B", "B", "B", "Zr", "Zr", "B", "B", "B", "B", "B", "B", "O", "O", "O", "O", "O", "O", "Ga", "Ga", "Ga", "Ga", "O", "O", "O", "O", "O", "O", "Ga", "Ga", "Ga", "Ga", "O", "O", "O", "O", "O", "O", "Ga", "Ga", "Ga", "Ga", "O", "O", "O", "O", "O", "O", "Ga", "Ga", "Ga", "Ga", "O", "O", "O", "O", "O", "O", "Ga", "Ga", "Ga", "Ga", "O", "O", "O", "O", "O", "O", "Ga", "Ga", "Ga", "Ga", "O", "O", "O", "O", "O", "O", "Ga", "Ga", "Ga", "Ga", "O", "O", "O", "O", "O", "O", "Ga", "Ga", "Ga", "Ga", "O", "O", "O", "O", "O", "O", "Ga", "Ga", "Ga", "Ga", "O", "O", "O", "O", "O", "O", "B", "B", "B", "B", "B", "B", "B", "B", "B", "B", "B", "B", "B", "B", "B", "B", "B", "B", "B", "B", "B", "B", "B", "B", "Zr", "Zr", "B", "B", "B", "B", "B", "B", "B", "B", "B", "B", "B", "B", "B", "B", "B", "B", "B", "B", "B", "B", "B", "B", "B", "B", "Zr", "Zr", "B", "B", "B", "B", "B", "B"], "cartesian_positions_angstrom": [[4.126, 7.15, -13.054], [1.634, 2.833, -13.054], [4.204, 4.31, -13.056], [1.712, 8.626, -13.056], [4.133, 1.479, -13.059], [1.64, 5.796, -13.059], [3.333, 5.746, -12.998], [0.841, 1.43, -12.998], [0.831, 4.324, -12.998], [3.324, 0.007, -12.998], [3.314, 2.868, -12.998], [0.822, 7.184, -12.998], [1.669, 3.724, -11.543], [4.161, 8.041, -11.543], [3.416, 3.892, -11.544], [0.924, 8.209, -11.544], [4.886, 1.004, -11.547], [2.394, 5.321, -11.547], [2.494, 1.435, -11.104], [0.002, 5.751, -11.104], [3.486, 7.37, -10.138], [0.994, 3.054, -10.138], [4.644, 1.929, -10.142], [4.337, 3.649, -10.139], [2.152, 6.246, -10.142], [1.845, 7.966, -10.138], [4.055, 1.335, -8.982], [1.563, 5.651, -8.982], [4.114, 4.454, -8.977], [1.622, 0.138, -8.977], [1.801, 2.843, -8.975], [4.293, 7.16, -8.975], [4.984, 0.001, -8.008], [2.492, 4.317, -8.008], [2.493, 1.439, -7.665], [0.0, 5.756, -7.665], [0.746, 7.292, -6.732], [3.448, 0.021, -6.734], [3.281, 5.635, -6.733], [3.241, 2.975, -6.734], [0.79, 1.317, -6.733], [0.956, 4.341, -6.732], [0.001, 2.877, -5.922], [2.491, 7.194, -5.921], [4.983, 0.001, -5.258], [2.493, 4.316, -5.258], [1.737, 8.502, -4.492], [4.229, 1.572, -4.491], [1.509, 2.877, -4.492], [4.233, 4.185, -4.494], [1.737, 5.886, -4.491], [4.001, 7.192, -4.494], [2.492, 1.439, -3.657], [0.0, 5.755, -3.657], [0.0, 2.878, -3.064], [2.492, 7.194, -3.064], [0.757, 4.445, -2.24], [3.249, 2.75, -2.24], [0.979, 1.439, -2.24], [3.249, 0.128, -2.24], [0.757, 7.066, -2.24], [3.471, 5.755, -2.24], [2.492, 4.316, -1.417], [0.0, 0.0, -1.417], [2.492, 1.439, -0.823], [0.0, 5.755, -0.823], [4.228, 1.311, 0.0], [1.736, 3.006, 0.0], [4.005, 4.316, 0.0], [1.736, 5.627, 0.0], [4.228, 7.322, 0.0], [1.513, 8.633, 0.0], [0.0, 2.878, 0.823], [2.492, 7.194, 0.823], [2.492, 4.316, 1.417], [4.984, 8.633, 1.417], [3.249, 5.884, 2.24], [0.757, 4.188, 2.24], [3.471, 2.878, 2.24], [0.757, 1.567, 2.24], [3.249, 8.505, 2.24], [0.979, 7.194, 2.24], [0.0, 5.755, 3.064], [2.492, 1.439, 3.064], [0.0, 2.878, 3.657], [2.492, 7.194, 3.657], [1.737, 2.75, 4.466], [4.224, 4.445, 4.464], [1.513, 5.755, 4.468], [4.229, 7.068, 4.467], [1.736, 0.129, 4.466], [4.005, 1.438, 4.467], [2.491, 4.316, 5.31], [4.985, 8.634, 5.31], [-0.002, 5.754, 5.903], [2.49, 1.439, 5.904], [0.982, 4.316, 6.704], [0.756, 7.325, 6.703], [0.75, 1.311, 6.704], [3.475, 8.631, 6.702], [3.248, 3.01, 6.705], [3.241, 5.627, 6.702], [2.491, 7.196, 7.508], [4.983, 2.88, 7.508], [4.984, 0.0, 8.169], [2.49, 4.318, 8.17], [1.752, 8.531, 8.942], [4.195, 1.57, 8.94], [1.702, 5.889, 8.939], [1.528, 2.847, 8.94], [4.243, 4.215, 8.942], [4.019, 7.165, 8.94], [4.984, 5.755, 9.909], [2.492, 1.438, 9.909], [4.984, 2.878, 10.252], [2.492, 7.194, 10.253], [3.431, 5.813, 11.15], [0.938, 1.496, 11.149], [3.217, 0.065, 11.151], [0.724, 4.382, 11.151], [3.318, 2.756, 11.148], [0.825, 7.072, 11.148], [3.05, 5.187, 12.331], [0.558, 0.871, 12.331], [3.95, 0.048, 12.333], [1.458, 4.365, 12.333], [0.474, 7.712, 12.331], [2.967, 3.396, 12.331], [4.22, 1.39, 13.596], [1.728, 5.707, 13.596], [4.077, 4.282, 13.599], [1.585, 8.599, 13.599], [4.16, 7.276, 13.596], [1.668, 2.96, 13.596], [0.9, 7.093, 13.828], [3.392, 2.777, 13.829], [3.376, 5.864, 13.831], [0.884, 1.547, 13.83], [0.71, 4.308, 13.832], [3.202, -0.009, 13.832], [5.081, 0.983, 15.203], [2.588, 5.3, 15.203], [3.299, 3.737, 15.205], [0.806, 8.053, 15.204], [4.08, 8.221, 15.206], [1.588, 3.904, 15.206], [2.49, 1.443, 16.015], [4.982, 5.759, 16.015], [0.842, 3.405, 16.629], [3.334, 7.722, 16.629], [5.021, 1.881, 16.628], [2.529, 6.198, 16.628], [4.104, 3.341, 16.629], [1.611, 7.657, 16.628], [0.847, 4.354, 18.088], [3.34, 0.037, 18.088], [4.147, 1.425, 18.085], [1.655, 5.741, 18.085], [4.142, 4.331, 18.088], [1.649, 0.014, 18.088], [0.852, 1.407, 18.087], [3.344, 5.724, 18.087], [1.677, 2.883, 18.088], [4.169, 7.2, 18.088], [3.281, 2.877, 18.088], [0.789, 7.194, 18.088], [4.116, 2.394, 19.541], [1.624, 6.71, 19.541], [4.996, 3.873, 19.541], [2.504, 8.189, 19.541], [0.853, 2.371, 19.541], [3.345, 6.688, 19.541], [4.984, -0.001, 20.245], [2.491, 4.315, 20.245], [3.356, 1.937, 20.948], [0.864, 6.254, 20.948], [2.487, 0.45, 20.949], [4.979, 4.766, 20.949], [1.632, 1.943, 20.947], [4.124, 6.26, 20.947]]}}], "notes_on_the_results": {"notes": ["in cells 1 and 2 the two interfaces together hold much more O than the semiconductor's formula gives, as the search could add and remove atoms; a real contact with less O to draw on could have another barrier", "at electron barriers under 0.27 eV the Fermi level is inside r²SCAN's own conduction band, whose electrons may hold the barrier up", "a negative interface energy may mean that the two crystals gain by reacting, or may come from where a free chemical potential was put in its range. The barrier is that of the arrangements found, and another search could give a different one", "the search could add or remove atoms at the chemical potentials given, as if from a reservoir, and the interface energy includes what that gained; had the two crystals been their only source, with pure elements left over, the same cells would give 0.87 J/m², or less if those elements reacted in turn"]}, "run_times": ["structure search with the learned potential PET-MAD, 2 runs (180 atoms): 875 to 950 s each on 16 vCPUs (AMD EPYC).", "r²SCAN relaxation in our DFT code, 2 runs (180 atoms): 375 to 612 s each on 16 vCPUs (AMD EPYC, Intel Xeon).", "r²SCAN single point in our DFT code (180 atoms): 660 s on 16 vCPUs (AMD EPYC).", "r²SCAN single point in our DFT code (180 atoms): 195 s on 16 vCPUs (Intel Xeon)."]}